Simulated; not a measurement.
{"formula": "Fe5Rh", "space_group": "P4/mmm", "property": "relaxed structure and formation energy", "method": {"name": "r²SCAN", "program": "dft", "known_error": "On magnetic metals in our tests, it missed measured formation enthalpies by 0.08 eV per atom and volumes by 2% on average. Its competing phases and elements may have used any of our builds. Put on one zero, their energies agreed within 0.13 meV per atom in nine of ten, but about one magnetic run in fifty ended in another state."}, "notes": ["A learned potential took the relaxation's first steps, and DFT finished it. No distortion of lower symmetry was looked for, except any that an order of spins or orbitals brings, so the crystal may be unstable against one.", "The hull is built from a list of measured and predicted phases of these elements, in the same method. Most of those were relaxed by a learned potential and then loosely by DFT, which in a few left the potential's cell as it was.", "In our tests the cohesive energies of 22 transition metals missed by 0.4 eV per atom on average, and a compound carries its elements' errors in proportion.", "The states at the Fermi level are averaged over about 0.1 eV.", "A label such as Fe1 counts that element's sites, in the structure's order.", "The formation energy is relative to ferromagnetic bcc Fe and fcc Rh.", "r²SCAN puts the magnetic metals Cr, Fe and Co too low in energy beside many of their compounds, so one that has been made can seem unstable, most of all where that element is among its competing phases. In our tests, the formation energies of CoSb, Co₂P, Zr₂Co, HfCo₂, FeGe, FeSi and Cr₃Si lay about 0.1 to 0.2 eV per atom above measured ones, but those of Pt's alloys with Cr or Fe (CrPt₃, FePt, FePt₃ and Fe₃Pt) lay about as far below.", "The calculation leaves out spin–orbit coupling, which is strong on Rh, and can change or remove the moments, and with them the order and any gap.", "r²SCAN can give a metal moments that are too large, or that the real one lacks, and can choose the wrong order."], "values": {"formation_energy_eV_per_atom": -0.111, "energy_above_hull_meV_per_atom": 0, "cohesive_energy_eV_per_atom": 4.91, "band_gap_eV": 0.0, "states_at_fermi_level_per_eV_per_atom": 0.47, "unenhanced_sommerfeld_coefficient_mJ_per_K2_per_mol_of_atoms": 1.1, "density_g_per_cm3": 8.6, "volume_Å3_per_atom": 12.29, "magnetic_order": "ferromagnetic", "kind_of_order_is_decided_in_this_method": true, "net_moment_μB_per_formula_unit": 14.89, "dimensions_of_bonding": 3, "is_polar": false, "nearest_neighbours_Å": {"Fe–Fe": 2.49, "Fe–Rh": 2.57}, "neighbours": {"Fe1": "14 Fe (8 at 2.49, 2 at 2.83 and 4 at 2.91 Å)", "Fe2": "9 Fe (4 at 2.50, 1 at 2.83 and 4 at 2.91 Å) and 4 Rh at 2.57 Å", "Fe3": "13 Fe (8 at 2.49 to 2.50 and 5 at 2.81 to 2.91 Å) and 1 Rh at 2.96 Å", "Rh": "10 Fe (8 at 2.57 and 2 at 2.96 Å) and 4 Rh at 2.91 Å"}, "lowest_mixture_of_other_formulas": [{"formula": "Fe3Rh", "space_group": "P4/mmm", "share_of_atoms": 0.667, "formation_energy_eV_per_atom": -0.165, "structure_is_from": "Alexandria"}, {"formula": "Fe", "share_of_atoms": 0.333}], "energy_above_that_mixture_meV_per_atom": -1}, "structure": {"cell": {"a": 2.906, "c": 8.733}, "sites": [["Fe", "1a", 0, 0, 0], ["Fe", "2g", 0, 0, 0.3241], ["Fe", "2h", 0.5, 0.5, 0.1608], ["Rh", "1d", 0.5, 0.5, 0.5]], "relaxed_in": "r²SCAN", "before_relaxation": {"source": "a calculated one from the Alexandria database", "space_group": "P4/mmm", "cell": {"a": 2.891, "c": 8.829}, "sites": [["Fe", "1a", 0, 0, 0], ["Fe", "2g", 0, 0, 0.3206], ["Fe", "2h", 0.5, 0.5, 0.16], ["Rh", "1d", 0.5, 0.5, 0.5]]}}, "notes_on_the_results": {"notes": ["Another structure of this formula, one from Alexandria in space group C2/m, lies 2 meV per atom above the crystal, which counts as a tie, and has nearly the same volume."]}, "run_times": {"relaxation_and_ground_state": ["The learned potential PET-OMat, first guess at the structure, which DFT may not use (6 atoms): 11 s on 4 vCPUs (AMD EPYC).", "r²SCAN single point, 20 runs: from 6 s (6 atoms, 128 k-points, spin-polarised) to 49 s (12 atoms, 392 k-points, spin-polarised, light settings) on 4 vCPUs (AMD EPYC), summing to 5.3 min.", "r²SCAN single point, 15 runs (spin-polarised): from 8 s (12 atoms, 294 k-points, light settings) to 18 s (12 atoms, 594 k-points) on 16 vCPUs (AMD EPYC), summing to 3.2 min.", "r²SCAN relaxation (6 atoms, 486 k-points, spin-polarised, 7 steps): 23 s on 4 vCPUs (AMD EPYC).", "r²SCAN relaxation, 2 runs (12 atoms, spin-polarised): 22 s (320 k-points, 7 steps) and 23 s (576 k-points, 5 steps) on 16 vCPUs (AMD EPYC).", "r²SCAN single point (6 atoms, 588 k-points, spin-polarised, light settings): 42 s on 4 vCPUs (AMD EPYC).", "r²SCAN single point (12 atoms, 392 k-points, spin-polarised, light settings): 75 s on 16 vCPUs (AMD EPYC).", "r²SCAN single point, with its SCF unconverged (12 atoms, 392 k-points, spin-polarised, light settings): 2.8 min on 4 vCPUs (AMD EPYC).", "r²SCAN single point with band energies (6 atoms, 1,152 k-points, bands at 288 k-points, spin-polarised): 14 s on 16 vCPUs (AMD EPYC).", "Together these used 2.1 vCPU-hours."]}}